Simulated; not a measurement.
{"formula": "ZnAl2Te4", "space_group": "P-42m", "property": "band gap", "method": {"name": "HSE06, without phonons or spin–orbit coupling, but for the values that name the coupling", "program": "dft", "known_error": "In our tests on 150 semiconductors to which it gave 1 to 4 eV, HSE06 missed the measured gap by 0.3 eV on average, and was up to about 1 eV too narrow in ionic ones."}, "notes": ["The change that spin–orbit coupling makes to the gap is from HSE06 made self-consistent with it.", "In our tests on 16 gaps under 4 eV, HSE06 with the coupling was 0.2 eV narrower than measured on average, and it can be 1 eV narrower in an ionic crystal.", "Coordinates of k are in the reciprocal axes of the conventional cell."], "caution": "The crystal's structure or ground state is in some doubt; see the notes after the results.", "values": {"band_gap_eV": 2.27, "gap_type": "direct", "valence_top_at": "Γ", "conduction_bottom_at": "Γ", "least_direct_gap_eV": 2.27, "band_gap_with_spin_orbit_eV": 2.0, "least_direct_gap_with_spin_orbit_eV": 2.0}, "structure": {"cell": {"a": 5.91, "c": 6.054}, "sites": [["Zn", "1a", 0, 0, 0], ["Al", "2f", 0.5, 0, 0.5], ["Te", "4n", 0.2668, 0.2668, 0.235]], "relaxed_in": "r²SCAN+rVV10", "starting_structure": "a calculated one from the Alexandria database"}, "ground_state": {"method": "r²SCAN+rVV10", "program": "dft", "energy_above_hull_meV_per_atom": 6, "band_gap_eV": 1.91, "band_gap_with_spin_orbit_eV": 1.68, "magnetic_order": "none"}, "notes_on_the_results": {"notes": ["The valence bands are as high at a point near k = (0.12, 0.12, 0), to within 0.01 eV.", "The remaining notes are on the crystal's structure and ground state.", "The crystal lies 6 meV per atom above another structure of this formula, a measured one (COD 1537369) in space group I-4."]}, "run_times": {"this_property": ["HSE06 single point with band energies, 3 runs (7 atoms): from 8 s (3×3×3 k-mesh, bands at 1 k-point) to 15 s (54 k-points, bands at 3 k-points) on 16 vCPUs (AMD EPYC), summing to 35 s.", "HSE06+SOC single point with band energies (7 atoms, 3×3×3 k-mesh, bands at 1 k-point): 41 s on 16 vCPUs (AMD EPYC).", "Together these used 20 vCPU-minutes."]}}